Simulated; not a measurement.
{"title": "HBr breaking the Ge–Ge back bond of (*Ge)₂(*GeH)Ge(SH), on Ge(100)-(2×1), with one SH and one H on each dimer, and every SH on the same side of the row, at site 2", "sort": "cleavage of a back bond", "process": "chemical etching, by neutral molecules or atoms in a vacuum, with no ions, light or solvent", "equation": "(*Ge)₂(*GeH)Ge(SH) + HBr(g) → (*Ge)(*GeH)GeBr(SH) + *GeH", "notation": "A star marks an atom that is bound to the rest of the solid, a dot a dangling bond, and (g) one molecule or atom in the gas.", "surface": "Ge(100)-(2×1), with one SH and one H on each dimer, and every SH on the same side of the row.", "molecules": ["HBr, hydrogen bromide"], "series": [{"series": "A molecule breaks one of a surface atom's bonds (the proton's relay: none; the surface: Ge(100)-(2×1), with one SH and one H on each dimer, and every SH on the same side of the row; the site: 2; the bond: to *Ge (a back bond); the atom's end groups: (SH); the atom's bonds to the solid: 3)", "what_changes": "the etchant", "here": "HBr"}, {"series": "A molecule breaks one of a surface atom's bonds (the etchant: HBr; the proton's relay: none; the surface: Ge(100)-(2×1), with one SH and one H on each dimer, and every SH on the same side of the row; the site: 2; the atom's end groups: (SH); the atom's bonds to the solid: 3; the kind of bond: one to the solid)", "what_changes": "the bond", "here": "to *Ge (a back bond)"}, {"series": "A molecule breaks one of a surface atom's bonds (the etchant: HBr; the proton's relay: none; the atom's end groups: (SH); the atom's bonds to the solid: 3; the kind of bond: one to the solid)", "what_changes": "the surface and its site, and where an atom has unlike bonds the one that breaks", "here": "Ge(100)-(2×1), with one SH and one H on each dimer, and every SH on the same side of the row; site 2; (*Ge)₂(*GeH)Ge(SH); bond to *Ge (a back bond)"}], "method": {"slab": "The slab was cut from the bulk crystal, with 7 atomic layers and an H-capped back. The lowest 2 layers and their H are held. The best arrangements from annealing with the learned potential PET-MAD-S were at most 0.01 eV lower in DFT. For this record DFT relaxed all but the 32 held atoms of the slab's 84 (Ge₅₆H₂₄S₄), in a periodic cell of 11.31 by 11.31 Å at 90° (1.28 nm²) that is 27.5 Å high.", "dft": "Plane-wave PAW DFT, with a cutoff of 510 eV (around which the plane waves fade out), a 2×2 mesh of k-points shifted from Γ by 0.5 and 0.5 of a step, Gaussian smearing of 0.01 eV and a dipole correction. Each gas is one molecule in a box, at the same cutoff. Structures were converged on r²SCAN+rVV10's own forces, to 0.03 eV/Å unless a doubt says otherwise, by our optimiser, in which a learned potential only chooses the next point. Each energy is then a single point with a search for lower electronic states, magnetic ones included. The values in HSE06-D3(BJ), rev-vdW-DF2 and RPBE are such single points on r²SCAN+rVV10's structures, and not those methods' own minima or saddles. RPBE has no dispersion term, so can put a state that dispersion binds, as it does a large adsorbed molecule, far too high.", "search": "Paths were searched with the potential PET-MAD (PET-MAD-S 1.6, learned from r²SCAN without spin), with D3(BJ) added. From 2 choices of reacting atoms it relaxed 101 poses with the bonds half made, tried to climb from 13 of them to saddles, and drove the bonds from 26 other starts, and found 3 paths, repeats included. 4 of the lowest paths were then tried in DFT. Each saddle has a negative curvature in DFT, and was followed down on both sides. A lower path, or another reaction altogether, may exist. Any barrier between the gas and the path's start wasn't searched for in DFT. Beside those counts, a second search from 27 new starts, with another learned potential, offered DFT one further path. DFT also relaxed an adsorbed form that an earlier search had met on this surface, for this step or another. That gave the adsorbed complex. ", "clusters": "A value “on a cluster” is the slab's in HSE06-D3(BJ), plus the named method's less HSE06-D3(BJ)'s on H17BrGe9S, which is cut from each structure around the reacting atoms, with H on its 13 cut bonds. A gas is its own cluster. Those runs are the DFT code's, all-electron and scalar-relativistic, with the functionals in x2c-TZVPPall with added diffuse functions, and with no counterpoise correction. Whatever the cluster leaves out, such as most of a molecule's binding by dispersion, stays the hybrid's. As a test of the cut, the change from r²SCAN+rVV10 to HSE06-D3(BJ) in the barrier differs by 0.02 eV between cluster and slab, or 2% of that value. The lowest product has a cluster of its own, around its reacting atoms and any other changed bonds, which is cut from the surface before the step too. No test of that cut is given.", "zero_point_terms": "They are harmonic, from the vibrations of 12 atoms at and around the reacting bonds, with all the others held.", "warnings": "The optimiser's points go through the program's interface for dynamics, which can warn of a trajectory's energy whenever the search jumps to an unrelated structure. A real change of electronic state at a given structure shows against its single point, and is then listed as a doubt."}, "known_errors": ["Where 17 saddles from the same search were set against experiments, mostly for small molecules on silicon and metals, r²SCAN+rVV10's energy from the gas was off by 0.38 eV on average (70% of their mean size), and too low in 16. Against seven measured activation energies of eliminations from silanes, halodisilanes and germanes in the gas, r²SCAN+rVV10 with zero-point terms was off by 0.18 eV on average (8%), and missed our mark on the changes between like reactions (0.28 eV off, or about 100% of their mean size). On those molecules ωB97M-V (7%) and CCSD(T) (5%) met our marks. The highest step of one atom's removal didn't predict the measured activation energies of eight whole etches of Si and SiO₂, and missed our mark. Three of those, all by halogens or their atoms, had a stage for which no path to a stable product was found, and the other five were off by 0.8 eV on average (about 80%).", "In a random 44 steps with a whole barrier, a harder search from another seed moved that by a mean 0.04 eV (3%), and lowered no highest saddle by over 0.05 eV, but in two it found only a barrier 0.3 or 0.5 eV (5 or 48%) higher. Of eight with a partial or stray path, it lowered one by 1.05 eV (75% of those barriers' mean). Of 11 with no barrier, it gave a saddle in one. ", "Energies are electronic ones, extrapolated to no smearing, with no zero-point, thermal or entropy terms and no spin–orbit coupling. They hold for this slab and coverage, and the slab's size wasn't varied for this case."], "reacting_bonds": {"mechanism_searched": "The reacting Ge atom gains Br, and the Ge atom from which it parts gains H.", "site_and_mechanism": "directly", "bonds_to_form": ["Ge49–Br85", "Ge41–H86"], "bonds_to_break": ["Br85–H86", "Ge49–Ge41"]}, "outcome": "Two saddles were found on the path. On the way other bonds change, and later change back (in intermediate 1, Ge49–H86 formed). ", "values": [{"quantity": "barrier", "definition": "The energy of saddle 1 less that of the adsorbed complex. It's the path's largest rise from a minimum to a later saddle. The path itself starts 0.11 eV above the latter, and no barrier between those two was calculated.", "eV": {"r²SCAN+rVV10": 1.14, "HSE06-D3(BJ)": 1.21, "rev-vdW-DF2": 1.09, "RPBE": 1.47, "ωB97M-V on a cluster": 1.31}, "agreement": "The slab's 3 methods with dispersion span 0.12 eV, or 11% of r²SCAN+rVV10's value.", "zero_point_term_to_add_eV": {"r²SCAN+rVV10": -0.07}}, {"quantity": "saddle's energy from the gas", "definition": "The energy of saddle 1 less that of the reactants apart. It's negative where the saddle lies below the gas's level.", "eV": {"r²SCAN+rVV10": 0.78, "HSE06-D3(BJ)": 0.81, "rev-vdW-DF2": 0.74, "RPBE": 1.48, "ωB97M-V on a cluster": 1.03}, "agreement": "The slab's 3 methods with dispersion agree on the sign, and span 0.07 eV, or 9% of r²SCAN+rVV10's value. RPBE, without dispersion, has the same sign as r²SCAN+rVV10.", "zero_point_term_to_add_eV": {"r²SCAN+rVV10": -0.03}}, {"quantity": "reverse barrier", "definition": "The energy of saddle 1 less that of the path's end. It's the largest such rise on the way back from the path's end.", "eV": {"r²SCAN+rVV10": 0.51, "HSE06-D3(BJ)": 0.53, "rev-vdW-DF2": 0.47, "RPBE": 0.61, "ωB97M-V on a cluster": 0.75}, "agreement": "The slab's 3 methods with dispersion span 0.06 eV, or 12% of r²SCAN+rVV10's value.", "zero_point_term_to_add_eV": {"r²SCAN+rVV10": -0.08}}, {"quantity": "adsorption energy", "definition": "The energy of the adsorbed complex less that of the reactants apart. It's negative where the gas binds, before it reacts. Only places near the reacting sites were searched.", "eV": {"r²SCAN+rVV10": -0.36, "HSE06-D3(BJ)": -0.41, "rev-vdW-DF2": -0.34, "RPBE": 0.01, "ωB97M-V on a cluster": -0.27}, "agreement": "The slab's 3 methods with dispersion agree on the sign, and span 0.07 eV, or 19% of r²SCAN+rVV10's value.", "zero_point_term_to_add_eV": {"r²SCAN+rVV10": 0.04}}, {"quantity": "reaction energy", "definition": "The energy of the path's end less that of the reactants apart. It's negative where the step releases energy. The product is the minimum in which this path ends, and may not be the lowest.", "eV": {"r²SCAN+rVV10": 0.27, "HSE06-D3(BJ)": 0.27, "rev-vdW-DF2": 0.27, "RPBE": 0.87, "ωB97M-V on a cluster": 0.28}, "agreement": "The slab's 3 methods with dispersion agree on the sign, and span 0.00 eV, or 0% of r²SCAN+rVV10's value. RPBE, without dispersion, has the same sign as r²SCAN+rVV10.", "zero_point_term_to_add_eV": {"r²SCAN+rVV10": 0.05}}, {"quantity": "reaction energy to the lowest product found", "definition": "The same equation's energy, to the lowest product found, which was built from another form of it by exchanging the places of unlike groups on one or two atoms, and relaxed by DFT. No path to that product is given. This case's series take this value. Its route or site: directly. In it Ge41 is bonded to H86, Ge36, Ge33 and Ge56; Ge49 is bonded to S73, Br85, Ge52 and Ge42; Br85 is bonded to Ge49; H86 is bonded to Ge41.", "eV": {"r²SCAN+rVV10": 0.08, "HSE06-D3(BJ)": 0.08, "rev-vdW-DF2": 0.1, "RPBE": 0.74, "ωB97M-V on a cluster": 0.1}, "agreement": "The slab's 3 methods with dispersion agree on the sign, and span 0.02 eV. RPBE, without dispersion, has the same sign as r²SCAN+rVV10."}], "rate_constants": {"about": "log₁₀ of rates in s⁻¹ over one saddle at one site, by harmonic transition-state theory. Each takes its method's energies, and r²SCAN+rVV10's quantum vibrations of the atoms that the zero-point terms cover, with those under 50 cm⁻¹ raised to that. The spread is that of the methods with dispersion. It isn't the whole error, since tunnelling, other paths, anharmonic motion and the other atoms' entropy are left out. None is given where a barrier is too low for the theory, or from a molecule that the method binds by under 3kT. They haven't been checked against measurements, and aren't rates of growth or etching.", "tables": [{"of": "From the gas over saddle 1. It's for a free site and an ideal gas at 1 Torr, and holds while adsorbed molecules mostly desorb again. None is given where they would mostly fill the site.", "rates": [{"celsius": 25, "log10_per_second": {"r²SCAN+rVV10": -10.3, "HSE06-D3(BJ)": -10.7, "rev-vdW-DF2": -9.7, "RPBE": -22.2, "ωB97M-V on a cluster": -14.6}, "spread_in_decades": 4.9}, {"celsius": 250, "log10_per_second": {"r²SCAN+rVV10": -4.8, "HSE06-D3(BJ)": -5.1, "rev-vdW-DF2": -4.5, "RPBE": -11.6, "ωB97M-V on a cluster": -7.3}, "spread_in_decades": 2.8}, {"celsius": 600, "log10_per_second": {"r²SCAN+rVV10": -1.8, "HSE06-D3(BJ)": -1.9, "rev-vdW-DF2": -1.6, "RPBE": -5.8, "ωB97M-V on a cluster": -3.2}, "spread_in_decades": 1.6}]}, {"of": "From the adsorbed complex over saddle 1. The molecule can desorb instead, so this doesn't rank gases by how readily they react.", "rates": [{"celsius": 25, "log10_per_second": {"r²SCAN+rVV10": -5.7, "HSE06-D3(BJ)": -6.9, "rev-vdW-DF2": -4.8, "RPBE": null, "ωB97M-V on a cluster": -8.5}, "spread_in_decades": 3.7}, {"celsius": 250, "log10_per_second": {"r²SCAN+rVV10": 2.2, "HSE06-D3(BJ)": 1.5, "rev-vdW-DF2": 2.7, "RPBE": null, "ωB97M-V on a cluster": 0.6}, "spread_in_decades": 2.1}, {"celsius": 600, "log10_per_second": {"r²SCAN+rVV10": 6.4, "HSE06-D3(BJ)": 6.0, "rev-vdW-DF2": 6.7, "RPBE": null, "ωB97M-V on a cluster": 5.5}, "spread_in_decades": 1.2}]}, {"of": "Backwards from the path's end over saddle 1.", "rates": [{"celsius": 25, "log10_per_second": {"r²SCAN+rVV10": 5.3, "HSE06-D3(BJ)": 4.9, "rev-vdW-DF2": 6.0, "RPBE": 3.6, "ωB97M-V on a cluster": 1.2}, "spread_in_decades": 4.8}, {"celsius": 250, "log10_per_second": {"r²SCAN+rVV10": 8.5, "HSE06-D3(BJ)": 8.3, "rev-vdW-DF2": 8.9, "RPBE": 7.6, "ωB97M-V on a cluster": 6.2}, "spread_in_decades": 2.7}, {"celsius": 600, "log10_per_second": {"r²SCAN+rVV10": 10.3, "HSE06-D3(BJ)": 10.2, "rev-vdW-DF2": 10.5, "RPBE": 9.7, "ωB97M-V on a cluster": 8.9}, "spread_in_decades": 1.6}]}]}, "notes": ["The search met a form of the surface 0.03 eV below the one that it began from, and energies count from the lower. A state that doesn't share that form may be too high by about as much."], "states": {"about": "All of these are r²SCAN+rVV10's, unless a key names another method. An atom's number is its place in the cell, and a bonded neighbour is any atom within about 1.3 times the sum of the covalent radii, which at a saddle can be a mere contact. Energies count from the surface before the step, with any arriving gas far away. An imaginary wavenumber is from DFT's curvature along a direction that the optimiser's model gave, so its size is a lower limit. Stiff vibrations are the harmonic ones above 1300 cm⁻¹, of the atoms around the reacting bonds alone. Bader's charges are left out where their basins were doubtful, and on a slab with covalent bonds between like atoms, where their signs can mislead. Löwdin's are on another scale, and are too positive by the electrons that their orbitals miss, as their mean shows. A slab's gap and edges are those of the whole thin slab at its k-points, surface states and underside included, so they aren't the material's own. Those points omit Γ, so they can overstate even the slab's gap, and serve only to compare states. Where a molecule has no bound empty level, its LUMO is a state of its box. The dipole is the whole cell's, and is positive where its positive end is on top.", "in_order": [{"state": "the surface before the step", "is": "a minimum", "lengths_Å": {"Ge49–Ge41": 2.45}, "stiff_vibrations_per_cm": [2070, 2635], "bonded_neighbours_Å": {"Ge41": "Ge36 2.44, Ge56 2.45, Ge49 2.45, Ge33 2.47", "Ge49": "S73 2.24, Ge42 2.45, Ge41 2.45, Ge52 2.51"}, "loewdin_charges_e": {"Ge41": -0.01, "Ge49": 0.2, "mean of all atoms": 0.03}, "gap_eV": {"r²SCAN+rVV10": 1.39, "HSE06-D3(BJ)": 1.79}, "band_edges_from_the_vacuum_eV": {"r²SCAN+rVV10": {"highest_filled": -5.28, "lowest_empty": -3.9}, "HSE06-D3(BJ)": {"highest_filled": -5.5, "lowest_empty": -3.71}}, "dipole_e_Å": -0.28}, {"state": "the arriving gas", "is": "a molecule of HBr", "lengths_Å": {"Br85–H86": 1.42}, "stiff_vibrations_per_cm": [2637], "bonded_neighbours_Å": {"Br85": "H86 1.42", "H86": "Br85 1.42"}, "loewdin_charges_e": {"Br85": -0.14, "H86": 0.22, "mean of all atoms": 0.04}, "homo_lumo_gap_eV": {"r²SCAN+rVV10": 6.8, "HSE06-D3(BJ)": 7.31}}, {"state": "the adsorbed complex", "is": "a minimum off the path, the lowest that was found with the gas whole, which may lie at another site", "energy_eV": -0.36, "lengths_Å": {"Br85–H86": 1.49, "H86–S73": 2.05, "Br85–H76": 2.56}, "stiff_vibrations_per_cm": [1816, 2101, 2596], "bonded_neighbours_Å": {"S73": "H74 1.35, Ge49 2.28", "H76": "S75 1.35", "Br85": "H86 1.49", "H86": "Br85 1.49"}, "loewdin_charges_e": {"S73": -0.14, "H76": 0.15, "Br85": -0.21, "H86": 0.15, "mean of all atoms": 0.03}, "gap_eV": {"r²SCAN+rVV10": 1.38, "HSE06-D3(BJ)": 1.78}, "dipole_e_Å": -0.43}, {"state": "the path's start", "is": "a minimum", "energy_eV": -0.25, "lengths_Å": {"Ge49–Br85": 4.51, "Ge41–H86": 3.84, "Br85–H86": 1.52, "Ge49–Ge41": 2.46}}, {"state": "saddle 1", "is": "a saddle", "energy_eV": 0.78, "lengths_Å": {"Ge49–Br85": 3.62, "Ge41–H86": 1.77, "Br85–H86": 2.09, "Ge49–Ge41": 2.84}, "angles_deg": {"H86–Br85–Ge49": 21, "Ge41–Ge49–Br85": 61, "Br85–H86–Ge41": 121, "Ge49–Ge41–H86": 39}, "imaginary_wavenumber_per_cm": 350, "stiff_vibrations_per_cm": [2078, 2570], "bonded_neighbours_Å": {"Ge41": "H86 1.77, Ge56 2.46, Ge36 2.48, Ge33 2.50, Ge49 2.84", "Ge49": "H86 1.84, S73 2.23, Ge42 2.46, Ge52 2.49, Ge41 2.84", "Br85": "none", "H86": "Ge41 1.77, Ge49 1.84"}, "loewdin_charges_e": {"Ge41": 0.12, "Ge49": 0.29, "Br85": -0.45, "H86": 0.06, "mean of all atoms": 0.03}, "gap_eV": {"r²SCAN+rVV10": 1.35, "HSE06-D3(BJ)": 1.75}, "dipole_e_Å": -0.58}, {"state": "intermediate 1", "is": "a minimum", "energy_eV": 0.64, "lengths_Å": {"Ge49–Br85": 3.83, "Ge41–H86": 1.67, "Br85–H86": 2.78, "Ge49–Ge41": 3.25}, "other_bonds_since_the_reactants": "Ge49–H86 formed"}, {"state": "saddle 2", "is": "a saddle", "energy_eV": 0.69, "lengths_Å": {"Ge49–Br85": 3.24, "Ge41–H86": 1.68, "Br85–H86": 2.73, "Ge49–Ge41": 3.3}, "angles_deg": {"H86–Br85–Ge49": 31, "Ge41–Ge49–Br85": 62, "Br85–H86–Ge41": 98, "Ge49–Ge41–H86": 11}, "imaginary_wavenumber_per_cm": 27, "stiff_vibrations_per_cm": [1616, 2081, 2579], "bonded_neighbours_Å": {"Ge41": "H86 1.68, Ge56 2.43, Ge36 2.44, Ge33 2.46", "Ge49": "H86 1.68, S73 2.21, Ge42 2.46, Ge52 2.47", "Br85": "none", "H86": "Ge41 1.68, Ge49 1.68"}, "loewdin_charges_e": {"Ge41": 0.2, "Ge49": 0.38, "Br85": -0.54, "H86": -0.06, "mean of all atoms": 0.03}, "gap_eV": {"r²SCAN+rVV10": 1.11, "HSE06-D3(BJ)": 1.51}, "dipole_e_Å": -0.52}, {"state": "the path's end", "is": "a minimum", "energy_eV": 0.27, "lengths_Å": {"Ge49–Br85": 2.38, "Ge41–H86": 1.54, "Br85–H86": 2.77, "Ge49–Ge41": 3.71}, "stiff_vibrations_per_cm": [2044, 2082, 2675], "bonded_neighbours_Å": {"Ge41": "H86 1.54, Ge36 2.42, Ge33 2.43, Ge56 2.45", "Ge49": "S73 2.29, Br85 2.38, Ge52 2.51, Ge42 2.54", "Br85": "Ge49 2.38", "H86": "Ge41 1.54"}, "loewdin_charges_e": {"Ge41": 0.09, "Ge49": 0.37, "Br85": -0.21, "H86": -0.06, "mean of all atoms": 0.03}, "gap_eV": {"r²SCAN+rVV10": 1.34, "HSE06-D3(BJ)": 1.73}, "dipole_e_Å": -0.36}]}, "structures": {"about": "Positions in Å of the reacting groups and the atoms that hold them, with the vacuum along +z. The minima and saddles are r²SCAN+rVV10's. The slab is periodic in its plane, so two bonded atoms may be printed a cell apart.", "the path's start": "Ge33 2.83 5.66 12.76; Ge36 5.65 2.84 12.48; Ge41 4.33 4.17 14.08; Ge42 7.13 6.98 13.98; Ge49 6.28 5.08 15.28; Ge52 8.02 3.30 15.23; Ge56 3.40 2.22 15.26; S73 6.17 5.38 17.50; Br85 2.50 5.99 17.56; H86 2.66 4.48 17.53", "saddle 1": "Ge33 2.79 5.69 12.75; Ge36 5.70 2.84 12.49; Ge41 4.21 4.07 14.03; Ge42 7.16 7.00 13.97; Ge49 6.49 5.10 15.39; Ge52 8.10 3.21 15.22; Ge56 3.35 2.18 15.34; S73 6.56 5.38 17.60; Br85 3.19 6.05 16.57; H86 4.65 5.12 15.39", "saddle 2": "Ge33 2.78 5.73 12.72; Ge36 5.69 2.81 12.45; Ge41 4.13 4.03 13.88; Ge42 7.19 7.00 14.05; Ge49 6.73 5.14 15.59; Ge52 8.21 3.19 15.27; Ge56 3.27 2.26 15.30; S73 6.76 5.31 17.80; Br85 3.85 6.52 16.16; H86 5.28 4.50 15.01", "the path's end": "Ge33 2.75 5.67 12.64; Ge36 5.66 2.82 12.41; Ge41 4.22 4.14 13.84; Ge42 7.24 7.02 14.15; Ge49 6.98 5.33 16.03; Ge52 8.09 3.18 15.35; Ge56 3.36 2.33 15.25; S73 8.37 5.60 17.84; Br85 4.94 5.67 17.21; H86 5.23 5.09 14.51"}, "run_times": ["search for the step's paths with the learned potential PET-MAD and D3(BJ) (86 atoms): 4,090 s on 16 vCPUs (AMD EPYC).", "starts for a second search with the learned potential PET-MAD and D3(BJ) (86 atoms): 177 s on 8 vCPUs (Intel Xeon).", "searches for saddles and their ends with a learned potential, and not DFT (86 atoms): 90 s on one shared H100.", "single points on a second search's paths with the learned potential PET-MAD and D3(BJ) (86 atoms): 35 s on 4 vCPUs (AMD EPYC).", "r²SCAN+rVV10 relaxation, with the learned potential PET-MAD choosing the steps, 9 runs (84 to 86 atoms): 69 to 200 s each on 16 vCPUs (AMD EPYC, AMD EPYC 9755, Intel Xeon, Intel Xeon 6975P-C).", "r²SCAN+rVV10 single point, with a search for lower electronic states, 17 runs (84 to 86 atoms): 111 to 296 s each on 16 vCPUs (AMD EPYC, AMD EPYC 9755, Intel Xeon, Intel Xeon 6975P-C, Intel Xeon Platinum 8488C).", "r²SCAN+rVV10 relaxation of a molecule in the DFT code, with the learned potential PET-MAD choosing the steps (2 atoms): 11 s on 8 vCPUs (AMD EPYC).", "r²SCAN+rVV10 single point of a molecule in the DFT code, with a search for lower electronic states (2 atoms): 13 s on 8 vCPUs (AMD EPYC).", "r²SCAN+rVV10 search for saddles and their ends in the DFT code, with the learned potential PET-MAD choosing the steps (86 atoms): 6,757 s on 16 vCPUs (Intel Xeon).", "rev-vdW-DF2 single point, with a search for lower electronic states, 2 runs (84 to 86 atoms): 157 to 187 s each on 16 vCPUs (AMD EPYC 9755).", "RPBE single point, with a search for lower electronic states, 2 runs (84 to 86 atoms): 158 to 169 s each on 16 vCPUs (AMD EPYC 9755, Intel Xeon Platinum 8488C).", "HSE06-D3(BJ) single point, with a search for lower electronic states, 2 runs (84 to 86 atoms): 21 to 22 s each on one H100.", "ωB97M-V single point, with a search for lower electronic states, 2 runs (84 to 86 atoms): 54 to 57 s each on one H100.", "rev-vdW-DF2 single point of a molecule in the DFT code, with a search for lower electronic states (2 atoms): 11 s on 8 vCPUs (AMD EPYC).", "RPBE single point of a molecule in the DFT code, with a search for lower electronic states (2 atoms): 6 s on 8 vCPUs (AMD EPYC).", "HSE06-D3(BJ) single point of a molecule in the DFT code, with a search for lower electronic states (2 atoms): 15 s on 8 vCPUs (AMD EPYC).", "ωB97M-V single point of a molecule in the DFT code, with a search for lower electronic states (2 atoms): 37 s on 8 vCPUs (AMD EPYC).", "rev-vdW-DF2 single points on 3 structures in the DFT code, with a search for lower electronic states (86 atoms): 574 s on 16 vCPUs (AMD EPYC 9755).", "RPBE single points on 3 structures in the DFT code, with a search for lower electronic states (86 atoms): 521 s on 16 vCPUs (AMD EPYC 9755).", "HSE06-D3(BJ) single points on 3 structures in the DFT code, with a search for lower electronic states (86 atoms): 64 s on one H100.", "ωB97M-V single points on 3 structures in the DFT code, with a search for lower electronic states (86 atoms): 167 s on one H100.", "r²SCAN+rVV10 force constants by finite differences in the DFT code, 7 runs (84 to 86 atoms): 954 to 2,917 s each on 16 vCPUs (AMD EPYC, AMD EPYC 9755, Intel Xeon).", "r²SCAN+rVV10 force constants by finite differences in the DFT code (2 atoms): 19 s on 8 vCPUs (AMD EPYC).", "r²SCAN+rVV10 search for a saddle and its ends in the DFT code, with the learned potential PET-MAD choosing the steps, 2 runs (86 atoms): 507 to 1,224 s each on 16 vCPUs (Intel Xeon 6975P-C).", "rev-vdW-DF2 single points on 4 structures in the DFT code, with a search for lower electronic states (86 atoms): 757 s on 16 vCPUs (AMD EPYC 9755).", "RPBE single points on 4 structures in the DFT code, with a search for lower electronic states (86 atoms): 843 s on 16 vCPUs (AMD EPYC 9755).", "HSE06-D3(BJ) single points on 4 structures in the DFT code, with a search for lower electronic states (86 atoms): 88 s on one H100.", "single points of a molecule or a capped cluster in HSE06-D3(BJ), ωB97M-V, r²SCAN+rVV10, in a triple-zeta basis, in the DFT code, 6 runs (26 to 28 atoms): 40 to 55 s each on 16 vCPUs (AMD EPYC 9755, Intel Xeon 6975P-C).", "single points of a molecule or a capped cluster in HSE06-D3(BJ), ωB97M-V, r²SCAN+rVV10, in a triple-zeta basis, in the DFT code (2 atoms): 4 s on 8 vCPUs (AMD EPYC)."]}